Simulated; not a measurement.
{"formula": "DyCuAl", "space_group": "P-62m", "property": "plasma frequency and Fermi velocity", "method": {"name": "r²SCAN", "program": "Our DFT code and BoltzTraP2 26.3.1", "known_error": "In our tests on 28 metals, its plasma frequencies missed the measured ones by 13% in the median and were mostly too high, most of all in the magnets Fe and FeSn, at 1.7 and 2.6 times the measured."}, "notes": ["BoltzTraP2 interpolated the bands from 680 irreducible k-points. The sums over the Fermi surface are at 300 K, without spin–orbit coupling. The plasma frequency is Drude's, unscreened. All electrons are taken to have one mean free path λ, which isn't calculated. Correlations that make electrons heavier are left out.", "The remaining notes are on the crystal's structure and ground state.", "Dy is calculated as trivalent, with its 4f electrons held in the core, so their moment and levels are left out. Its PAW file is pslibrary's, regenerated with an added f projector that was set by agreement with VASP."], "caution": "The crystal's structure or ground state is in some doubt; see the notes after the results.", "structure": {"cell": {"a": 7.006, "c": 3.978}, "sites": [["Dy", "3f", 0.4156, 0, 0], ["Cu", "1a", 0, 0, 0], ["Cu", "2d", "1/3", "2/3", 0.5], ["Al", "3g", 0.7664, 0, 0.5]], "relaxed_in": "r²SCAN", "starting_structure": "a calculated one from the Materials Project"}, "values": {"plasma_frequency_eV": 3.76, "rms_fermi_velocity_1e5_m_per_s": 4.04, "resistivity_times_mean_free_path_1e-16_ohm_m2": 15.1, "lowest_plasma_frequency_eV": 3.4, "highest_plasma_frequency_eV": 4.39, "resistivity_times_mean_free_path_along_best_axis_1e-16_ohm_m2": 11.7, "resistivity_times_mean_free_path_along_worst_axis_1e-16_ohm_m2": 17.8}, "ground_state": {"method": "r²SCAN", "program": "our DFT code", "energy_above_hull_meV_per_atom": 0, "magnetic_order_without_4f_moments": "none"}, "notes_on_the_results": {"notes": ["The plasma frequency is 3.40 eV in the ab plane and 4.39 along c, with a root mean square of 3.76. On their own k-mesh, these sums have 0.62 states per eV and atom at the Fermi level.", "The resistivity times λ is 17.8 × 10⁻¹⁶ Ω m² in the ab plane and 11.7 along c, with a harmonic mean of 15.1.", "The remaining notes are on the crystal's structure and ground state.", "Learned potentials relaxed some other structures of this formula and put them higher, and DFT didn't calculate them, so one may still be lower."]}, "run_times": {"this_property": ["Our DFT code, r²SCAN single point with band energies (9 atoms, 360 k-points, bands at 56 k-points): 24 s on 4 vCPUs (AMD EPYC).", "Our DFT code, r²SCAN single point with band energies, 6 runs (9 atoms, 360 k-points): from 13 s (bands at 126 k-points) to 43 s (bands at 680 k-points) on 16 vCPUs (AMD EPYC), summing to 2.2 min.", "BoltzTraP2, band interpolation and Boltzmann transport, 4 runs (9 atoms, 7 bands): from 7 s (56 irreducible k-points) to 8 s (680 irreducible k-points) on 4 vCPUs (Intel Xeon), summing to 29 s.", "Together these used 38 vCPU-minutes."]}}